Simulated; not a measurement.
{"formula": "CaCoH3", "space_group": "Pm-3m", "property": "electric field gradients and quadrupole couplings", "method": {"name": "r²SCAN", "program": "dft", "known_error": "In our tests on 74 crystals, none a known magnet or with a U, 83 quadrupole couplings lay typically 10% from the measured ones, but small ones can be far off, and in four salts with nearly degenerate d orbitals Fe's Mössbauer splittings were mostly 1.6 to 3 times too large."}, "notes": ["The gradients are for atoms at rest. Vzz is the tensor's principal value of largest size. A coupling is the size of eQVzz/h, for the isotope's tabulated quadrupole moment Q (Stone, IAEA, INDC(NDS)-0833, 2021).", "The gradients are those of the magnetic state, whose order, uneven filling of the orbitals or slight distortion can give a site a gradient or an asymmetry that the structure's symmetry forbids. Where it makes a site's atoms differ, the largest is given. An NQR line leaves out the hyperfine field of that order, which would split it.", "Our tests had no ²H.", "The remaining notes are on the crystal's structure and ground state.", "r²SCAN can choose the wrong magnetic order, or give one to a crystal that really has none.", "r²SCAN puts the magnetic metals Cr, Fe and Co too low in energy beside many of their compounds, so this crystal's energy above the hull may be too high."], "caution": "The crystal's structure or ground state is in some doubt; see the notes after the results.", "values": {"sites": {"Ca": {"Vzz_1e21_V_per_m2": 0.0}, "Co": {"Vzz_1e21_V_per_m2": 0.0}, "H": {"Vzz_1e21_V_per_m2": 0.7, "asymmetry": 0.0, "Vzz_axis": "along ⟨100⟩ (towards a neighbouring Co)", "isotope": "2H", "quadrupole_coupling_size_MHz": 0.048, "highest_NQR_line_MHz": 0.036}}}, "structure": {"cell": {"a": 3.523}, "sites": [["Ca", "1a", 0, 0, 0], ["Co", "1b", 0.5, 0.5, 0.5], ["H", "3c", 0, 0.5, 0.5]], "relaxed_in": "r²SCAN", "starting_structure": "a calculated one from the Open Quantum Materials Database"}, "ground_state": {"method": "r²SCAN", "program": "dft", "energy_above_hull_meV_per_atom": 5, "magnetic_order": "antiferromagnetic"}, "notes_on_the_results": {"notes": ["Among the atoms of H, Vzz lies along 3 different directions.", "The remaining notes are on the crystal's structure and ground state.", "Without a U, the gap in r²SCAN of a compound with moments on an open d shell can be several times too narrow."]}, "run_times": {"this_property": ["r²SCAN single point with electric field gradients (10 atoms, 432 k-points, spin-polarised): 11 s on 4 vCPUs (Intel Xeon)."]}}